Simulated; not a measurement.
{"material": "amorphous SiO₂/largely crystalline HfO₂ with an oxide layer of 75% Al and 25% Ga", "family": "dipole layers between amorphous silica and largely crystalline hafnia", "design": {"dopant": "Ga", "codopant": "Al", "share": 75}, "added_cations_1e14_per_cm2": {"Al": 5.44, "Ga": 1.81}, "method": "Learned potentials made this structure. NEP89 quenched the two films, and PET-MAD relaxed them, and then, with every mass set to 25 u, melted the middle of the stack at 5000 K, held it at 3200 K for 4.5 ps, cooled it to 1400 K in 9 ps and then to 100 K, and relaxed it. r²SCAN at 500 eV (PAW, Γ point, dipole correction) then relaxed it for up to 12 steps, towards 0.12 eV/Å. Atoms tagged 0 stayed where the potentials put them, and those tagged 2 moved as one body. The undoped stacks' and crystalline oxides' values were calculated beforehand in the DFT code, with the same PAW files. A threshold shift is the vacuum step of a blank, which is the same stack with a layer of HfO₂, less this stack's.", "check_against_measurements": "This method missed its check: for six elements, differences between mean shifts were 0.32 V off, where 0.25 was allowed and predicting no change gives 0.44. That supports a large change's direction, and not its size. The other quantities are unchecked. Measured with Al alone, in other stacks: +40 mV for each 10¹⁴/cm² (Suarez-Segovia et al., IEEE Electron Device Letters), and +0.12 V for 0.56 nm of its oxide (Zheng et al., IEEE Transactions on Electron Devices, 2022). No measured shift was compared for Ga.", "limits": "There is no silicon channel, gate metal or fixed charge, and the layer was put at the interface by hand. The potentials have no explicit long-range electrostatics. PET-MAD's energies favour large dipoles more than r²SCAN's do, so it probably exaggerates differences between layers. The slab's free faces can set its gap. The melt's height is fixed by an assumed volume for each oxide, which the added thickness mostly repeats.", "note": "This is one small glass. Its step scatters from glass to glass by 0.6 to 1.2 V, depending on the layer, so only the mean of many is a prediction. A state's shares are as the DFT code divides it among the atoms, and another division would give other shares.", "zero_of_the_shifts": "The blank only adds HfO₂ to HfO₂, which should shift nothing, yet its vacuum step lies 0.26 ± 0.05 V from that of the stack with no layer, for an unknown cause. So the zero of these shifts is unsure by about that much, and those from the blank were mostly more negative than the measured ones.", "threshold_shift_of_all_cells_V": {"mean": 0.193, "standard_error": 0.076, "cells": 128, "mean_from_the_stack_with_no_layer": 0.458}, "r2SCAN": {"vacuum_step_hafnia_less_silica_eV": -2.134, "slab_gap_eV": 3.899, "highest_filled_state_shares": {"Si": 0.03, "O": 0.95, "Hf": 0.0, "Al": 0.0, "Ga": 0.02}, "lowest_empty_state_shares": {"Si": 0.0, "O": 0.47, "Hf": 0.53, "Al": 0.0, "Ga": 0.0}, "threshold_shift_V": 0.594, "largest_force_left_eV_per_angstrom": 0.067, "dopants": {"Al": {"effective_coordination_number": 4.41, "oxygen_bond_angstrom": 1.809, "share_of_its_oxygens_on_Si": 0.29, "share_of_its_oxygens_on_Hf": 0.89}, "Ga": {"effective_coordination_number": 3.82, "oxygen_bond_angstrom": 1.81, "share_of_its_oxygens_on_Si": 0.57, "share_of_its_oxygens_on_Hf": 0.57}}, "Si_O_Si_bridges": 42, "oxygens_on_one_Si": 13, "O_O_bonds": 0}, "structure_from_the_learned_potentials": {"cell_angstrom": [10.5, 10.5, 29.0], "elements": "Si O Si O O O O Si Si Si O Si Si O O O O O Si O O O Si Si O O Si O O Si Si O Si O O O O O Si O O Si O O O O O Si Si O O O O Si Si O O O O O O Si Si O O O O Si O Si O O O Hf Hf O Hf Hf O Hf Hf O O O O O O O O O Hf Hf Hf O O O O O O O Hf Hf Hf Hf O O O O Hf O O O Hf O O Hf O O O O O Hf O O O O O Hf O O O O Hf O Hf Hf Hf Hf O O O O O Hf Al Ga O O O O O Al O O Al O Al O O Al O Ga Al O", "tags": "11111001000011011001110101010110000100111000010100101100000111001011101122211121121121111122211112121112121211111212221211212212111211111211122111111111111111111111", "positions_angstrom": [[6.402, 6.825, 9.778], [0.473, 8.074, 13.044], [1.255, 2.54, 10.278], [7.104, 9.478, 15.483], [5.6, 2.042, 10.586], [4.228, 0.771, 6.108], [3.615, 0.023, 8.462], [10.186, 6.486, 10.24], [8.544, 1.323, 6.224], [1.654, 8.799, 6.728], [7.317, 7.693, 6.205], [6.32, 3.353, 6.26], [7.678, 4.692, 11.053], [4.856, 4.194, 9.315], [10.498, 6.438, 8.649], [6.376, 5.666, 10.935], [8.807, 5.731, 10.568], [3.289, 8.769, 6.559], [4.272, 9.977, 7.077], [6.766, 8.15, 10.622], [5.358, 0.955, 14.886], [6.071, 7.848, 13.357], [1.027, 1.058, 5.939], [6.007, 3.084, 9.33], [3.034, 5.487, 8.125], [3.519, 5.85, 10.824], [7.544, 6.204, 6.848], [10.084, 8.061, 10.657], [8.376, 9.32, 8.088], [6.805, 0.552, 15.443], [6.649, 0.899, 11.099], [3.107, 3.1, 7.234], [0.102, 6.146, 7.069], [7.594, 2.522, 5.675], [7.888, 10.376, 5.808], [7.094, 0.335, 9.672], [9.104, 5.886, 6.541], [1.35, 9.315, 8.27], [0.667, 8.406, 14.596], [9.578, 0.178, 10.17], [10.077, 2.232, 13.122], [2.081, 4.222, 7.769], [1.308, 1.248, 7.545], [0.946, 4.78, 6.762], [2.177, 1.953, 5.161], [10.217, 2.448, 10.693], [8.712, 1.345, 7.868], [6.795, 8.679, 12.171], [7.343, 9.203, 6.808], [6.665, 4.953, 6.267], [8.019, 1.439, 11.927], [1.139, 9.95, 5.681], [7.462, 3.596, 9.85], [4.072, 5.613, 9.351], [8.544, 0.18, 8.992], [5.803, 9.532, 7.2], [6.145, 2.661, 7.738], [0.892, 7.412, 6.42], [7.179, 6.339, 8.426], [7.886, 7.2, 15.875], [1.437, 3.639, 9.136], [9.645, 1.168, 11.566], [2.012, 0.276, 8.656], [4.918, 3.121, 5.423], [2.064, 3.081, 11.597], [10.025, 1.533, 5.579], [1.832, 1.04, 10.048], [9.935, 8.862, 12.052], [4.929, 6.958, 9.118], [3.613, 2.255, 5.934], [0.678, 5.71, 11.198], [8.381, 8.805, 12.539], [1.996, 9.717, 21.99], [9.002, 8.046, 23.12], [0.263, 5.609, 21.512], [0.158, 1.122, 20.624], [8.985, 2.67, 20.919], [3.613, 0.152, 15.427], [9.012, 4.62, 22.018], [1.431, 2.802, 13.591], [7.98, 5.169, 16.241], [7.253, 6.801, 23.248], [8.882, 3.797, 15.123], [7.302, 1.168, 20.731], [5.5, 1.654, 22.695], [9.918, 9.173, 15.165], [7.292, 6.582, 19.616], [9.171, 9.071, 17.78], [9.279, 5.961, 17.736], [0.305, 6.278, 19.596], [3.743, 0.318, 22.527], [7.244, 0.318, 22.539], [5.5, 8.054, 23.114], [6.85, 9.38, 19.096], [3.741, 3.664, 20.606], [10.413, 10.415, 12.325], [2.174, 2.114, 18.938], [3.755, 9.24, 23.83], [8.748, 1.383, 18.738], [9.003, 1.65, 22.71], [8.917, 2.212, 16.761], [5.39, 2.806, 17.388], [5.587, 7.876, 19.312], [3.763, 5.612, 21.51], [10.216, 3.482, 17.588], [2.002, 1.654, 22.692], [3.72, 6.44, 19.605], [1.991, 7.147, 21.314], [5.901, 7.378, 15.317], [3.627, 1.107, 20.694], [6.931, 1.028, 17.028], [5.322, 7.059, 17.494], [2.0, 2.722, 20.897], [5.513, 4.626, 22.007], [1.847, 4.748, 17.892], [0.242, 0.316, 22.538], [5.493, 7.146, 21.308], [3.752, 6.799, 23.251], [1.067, 6.975, 15.322], [0.248, 9.236, 23.839], [0.132, 8.789, 19.771], [10.45, 0.051, 18.734], [7.242, 9.239, 23.839], [3.75, 0.937, 17.213], [2.012, 4.624, 22.009], [0.253, 6.795, 23.257], [7.291, 3.681, 20.473], [7.268, 5.61, 21.51], [0.196, 3.755, 20.281], [2.408, 1.442, 14.537], [3.994, 9.21, 19.425], [5.502, 9.719, 21.978], [3.802, 5.542, 17.71], [4.342, 8.759, 15.704], [2.165, 8.181, 19.47], [9.104, 7.476, 19.187], [5.513, 2.746, 20.926], [1.999, 8.049, 23.119], [2.394, 7.459, 17.662], [1.885, 10.088, 18.632], [7.984, 1.496, 14.816], [9.005, 7.143, 21.312], [8.996, 9.713, 21.993], [1.752, 2.785, 17.108], [3.398, 0.499, 18.984], [1.991, 5.41, 15.006], [6.202, 5.403, 15.439], [7.351, 3.528, 17.248], [3.671, 3.547, 16.622], [0.227, 1.147, 16.925], [5.513, 1.658, 19.054], [8.601, 8.76, 16.138], [5.181, 4.345, 18.524], [2.033, 9.198, 15.08], [7.059, 0.622, 18.97], [3.528, 6.214, 15.666], [2.808, 7.831, 16.016], [7.86, 4.058, 12.512], [2.349, 4.702, 13.393], [0.156, 4.961, 18.412], [6.115, 10.199, 12.064], [2.229, 5.029, 11.62], [8.477, 2.859, 13.612], [1.161, 3.791, 15.343]]}, "structure_after_r2SCAN": {"cell_angstrom": [10.5, 10.5, 29.0], "elements": "Si O Si O O O O Si Si Si O Si Si O O O O O Si O O O Si Si O O Si O O Si Si O Si O O O O O Si O O Si O O O O O Si Si O O O O Si Si O O O O O O Si Si O O O O Si O Si O O O Hf Hf O Hf Hf O Hf Hf O O O O O O O O O Hf Hf Hf O O O O O O O Hf Hf Hf Hf O O O O Hf O O O Hf O O Hf O O O O O Hf O O O O O Hf O O O O Hf O Hf Hf Hf Hf O O O O O Hf Al Ga O O O O O Al O O Al O Al O O Al O Ga Al O", "tags": "11111001000011011001110101010110000100111000010100101100000111001011101122211121121121111122211112121112121211111212221211212212111211111211122111111111111111111111", "positions_angstrom": [[6.383, 6.88, 9.75], [0.411, 8.206, 13.049], [1.255, 2.556, 10.293], [6.949, 9.724, 15.515], [5.582, 2.086, 10.546], [4.228, 0.771, 6.108], [3.615, 0.023, 8.462], [10.184, 6.547, 10.237], [8.544, 1.323, 6.224], [1.654, 8.799, 6.728], [7.317, 7.693, 6.205], [6.32, 3.353, 6.26], [7.657, 4.768, 11.034], [4.88, 4.248, 9.282], [10.498, 6.438, 8.649], [6.358, 5.737, 10.918], [8.81, 5.791, 10.584], [3.289, 8.769, 6.559], [4.272, 9.977, 7.077], [6.712, 8.205, 10.612], [5.209, 1.206, 14.941], [6.027, 7.959, 13.374], [1.027, 1.058, 5.939], [6.013, 3.127, 9.311], [3.034, 5.487, 8.125], [3.538, 5.879, 10.804], [7.544, 6.204, 6.848], [10.07, 8.129, 10.642], [8.376, 9.32, 8.088], [6.658, 0.796, 15.479], [6.617, 0.942, 11.068], [3.107, 3.1, 7.234], [0.102, 6.146, 7.069], [7.594, 2.522, 5.675], [7.888, 10.376, 5.808], [7.089, 0.349, 9.663], [9.104, 5.886, 6.541], [1.35, 9.315, 8.27], [0.544, 8.604, 14.591], [9.561, 0.219, 10.189], [9.987, 2.371, 13.163], [2.081, 4.222, 7.769], [1.308, 1.248, 7.545], [0.946, 4.78, 6.762], [2.177, 1.953, 5.161], [10.213, 2.496, 10.709], [8.712, 1.345, 7.868], [6.746, 8.754, 12.153], [7.343, 9.203, 6.808], [6.665, 4.953, 6.267], [7.966, 1.502, 11.898], [1.139, 9.95, 5.681], [7.459, 3.656, 9.844], [4.08, 5.651, 9.328], [8.544, 0.18, 8.992], [5.803, 9.532, 7.2], [6.145, 2.661, 7.738], [0.892, 7.412, 6.42], [7.179, 6.339, 8.426], [7.698, 7.43, 15.956], [1.454, 3.651, 9.15], [9.584, 1.246, 11.569], [2.012, 0.276, 8.656], [4.918, 3.121, 5.423], [2.03, 3.134, 11.625], [10.025, 1.533, 5.579], [1.826, 1.057, 10.048], [9.889, 8.963, 12.016], [4.916, 7.008, 9.076], [3.613, 2.255, 5.934], [0.693, 5.814, 11.214], [8.335, 8.889, 12.495], [1.812, 10.041, 22.02], [8.818, 8.369, 23.15], [0.079, 5.933, 21.542], [-0.02, 1.445, 20.663], [8.794, 2.978, 20.944], [3.476, 0.375, 15.481], [8.827, 4.943, 22.047], [1.333, 2.984, 13.609], [7.854, 5.399, 16.28], [7.068, 7.124, 23.278], [8.738, 4.013, 15.15], [7.123, 1.48, 20.761], [5.316, 1.977, 22.724], [9.749, 9.293, 15.142], [7.108, 6.891, 19.652], [9.002, 9.345, 17.786], [9.105, 6.207, 17.814], [0.161, 6.593, 19.621], [3.559, 0.642, 22.557], [7.06, 0.641, 22.568], [5.315, 8.378, 23.143], [6.678, 9.683, 19.143], [3.555, 3.98, 20.648], [10.356, 10.519, 12.352], [1.994, 2.398, 18.972], [3.57, 9.564, 23.86], [8.578, 1.68, 18.788], [8.818, 1.973, 22.74], [8.775, 2.465, 16.784], [5.257, 3.108, 17.406], [5.406, 8.184, 19.34], [3.579, 5.936, 21.54], [10.062, 3.77, 17.594], [1.817, 1.977, 22.722], [3.536, 6.732, 19.635], [1.807, 7.47, 21.343], [5.735, 7.561, 15.334], [3.456, 1.418, 20.716], [6.789, 1.292, 17.06], [5.14, 7.352, 17.537], [1.82, 3.032, 20.919], [5.329, 4.95, 22.037], [1.685, 5.024, 17.946], [0.058, 0.639, 22.567], [5.309, 7.469, 21.338], [3.568, 7.122, 23.281], [1.015, 7.185, 15.314], [0.064, 9.559, 23.868], [-0.068, 9.086, 19.811], [10.27, 0.338, 18.782], [7.058, 9.562, 23.868], [3.592, 1.168, 17.266], [1.828, 4.947, 22.038], [0.069, 7.118, 23.287], [7.109, 3.998, 20.521], [7.083, 5.934, 21.54], [0.004, 4.083, 20.279], [2.305, 1.669, 14.587], [3.801, 9.499, 19.479], [5.317, 10.042, 22.008], [3.642, 5.819, 17.747], [4.192, 8.968, 15.652], [1.97, 8.455, 19.477], [8.921, 7.766, 19.199], [5.329, 3.068, 20.949], [1.814, 8.373, 23.148], [2.246, 7.756, 17.667], [1.694, 10.372, 18.696], [7.853, 1.714, 14.848], [8.821, 7.466, 21.342], [8.812, 10.037, 22.022], [1.586, 3.078, 17.137], [3.206, 0.775, 19.02], [1.928, 5.608, 14.961], [6.048, 5.59, 15.532], [7.227, 3.792, 17.318], [3.511, 3.817, 16.666], [0.057, 1.413, 16.963], [5.368, 1.981, 19.077], [8.433, 8.989, 16.149], [5.025, 4.629, 18.563], [1.859, 9.454, 15.117], [6.886, 0.925, 18.996], [3.42, 6.448, 15.689], [2.651, 8.058, 16.003], [7.795, 4.156, 12.506], [2.324, 4.842, 13.389], [-0.009, 5.217, 18.488], [6.059, 10.265, 12.042], [2.232, 5.082, 11.592], [8.409, 3.023, 13.649], [1.03, 4.025, 15.33]]}, "run_times": ["melt and quench of 2 cells with the learned potential PET-MAD, 64 runs (164 atoms): 2,020 to 6,448 s each on 4 vCPUs (AMD EPYC, Intel Xeon).", "r²SCAN relaxation, 128 runs (164 atoms): 102 to 666 s each on 16 vCPUs (AMD EPYC, Intel Xeon).", "HSE06 single point, 4 runs (164 atoms): 408 to 1,128 s each on 16 vCPUs (AMD EPYC, Intel Xeon)."]}